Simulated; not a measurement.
{"formula": "Ca3Sc2Ge3O12", "space_group": "Ia-3d", "property": "phonon spectrum", "method": {"name": "harmonic phonons by finite displacements in r²SCAN", "program": "The DFT code for the forces and phonopy 4.13 for the interpolation, with our own scripts for the force constants and sums", "known_error": "In our tests of r²SCAN on insulators without moments, the highest optical frequency at Γ, without any longitudinal shift, was typically 1.3% from the measured one (91 crystals) and the entropy at 298 K 1.2% (62), with nine in ten within about 6 and 4%, but one soft polar mode was 30% too low."}, "notes": ["The force constants are from frozen waves at 3 distinct wavevectors, on a superlattice that is at least 21 Å across.", "The LO–TO splitting is from Born charges and ε∞ found by perturbation theory with r²SCAN.", "The sums over the modes are given whether or not the crystal survives to each temperature, and leave out anharmonicity and thermal expansion.", "An instability between the calculated wavevectors could be missed, as could a weak one to a uniform strain.", "The Debye temperature is that of a Debye spectrum with the same mean frequency, and can lie far from the usual one, which rests on the sound waves.", "The dispersion's lines are in the reciprocal axes of the conventional cell, and run from Γ up to the wave that doubles the primitive cell. A point with * is interpolated, which is least sure for the lowest branches, and can make a real mode imaginary. At ζ = 0 the longitudinal modes have their shift for that direction. Only the lowest and the highest modes are listed, and … stands for the rest.", "The remaining notes are on the crystal's structure and ground state.", "The gap in r²SCAN is typically 20 to 30% too narrow, by our tests."], "values": {"has_imaginary_modes": false, "highest_frequency_cm-1": 826, "optical_frequencies_at_gamma_cm-1": [105, 105, 105, 120, 120, 120, 122, 122, 122, 139, 139, 141, 145, 145, 145, 148, 148, 149, 150, 150, 150, 151, 151, 151, 153, 153, 153, 153, 153, 153, 161, 161, 161, 169, 169, 169, 172, 172, 172, 175, 175, 175, 180, 180, 180, 191, 191, 191, 194, 194, 194, 218, 218, 218, 218, 218, 218, 222, 222, 222, 226, 226, 226, 228, 228, 228, 236, 249, 249, 249, 250, 253, 253, 256, 256, 256, 262, 262, 262, 268, 268, 268, 270, 270, 270, 272, 272, 272, 274, 274, 274, 280, 280, 280, 286, 290, 290, 290, 291, 291, 298, 298, 298, 300, 300, 301, 301, 313, 313, 313, 316, 316, 316, 318, 318, 326, 326, 326, 330, 330, 333, 333, 333, 337, 340, 340, 340, 342, 348, 365, 365, 365, 374, 376, 376, 376, 376, 376, 376, 377, 378, 378, 378, 387, 387, 390, 390, 390, 397, 397, 397, 402, 402, 402, 414, 414, 414, 422, 422, 422, 426, 426, 434, 435, 435, 467, 467, 472, 472, 472, 473, 478, 478, 478, 479, 479, 479, 481, 481, 481, 493, 493, 493, 493, 493, 502, 502, 502, 547, 660, 660, 660, 669, 669, 669, 678, 678, 678, 683, 683, 683, 685, 685, 685, 706, 706, 706, 707, 707, 708, 708, 708, 727, 727, 727, 728, 728, 758, 758, 758, 768, 768, 772, 774, 784, 784, 784, 788, 788, 789, 789, 789, 801, 812, 826, 826, 826], "frequencies_at_zone_boundary_cm-1": {"N": [70, 70, 80, 80, 111, 111, 118, 118, 123, 123, 124, 124, 126, 126, 135, 135, 142, 142, 145, 145, 146, 146, 152, 152, 152, 152, 154, 154, 162, 162, 162, 162, 164, 164, 169, 169, 169, 169, 172, 172, 174, 174, 175, 175, 177, 177, 180, 180, 183, 183, 183, 183, 185, 185, 196, 196, 202, 202, 212, 212, 216, 216, 231, 231, 231, 231, 240, 240, 240, 240, 246, 246, 251, 251, 254, 254, 256, 256, 260, 260, 264, 264, 267, 267, 270, 270, 272, 272, 274, 274, 278, 278, 280, 280, 282, 282, 288, 288, 288, 288, 291, 291, 294, 294, 302, 302, 304, 304, 304, 304, 313, 313, 314, 314, 316, 316, 318, 318, 322, 322, 331, 331, 333, 333, 338, 338, 340, 340, 345, 345, 351, 351, 358, 358, 361, 361, 366, 366, 374, 374, 376, 376, 379, 379, 385, 385, 387, 387, 391, 391, 396, 396, 397, 397, 407, 407, 414, 414, 417, 417, 420, 420, 432, 432, 434, 434, 439, 439, 461, 461, 466, 466, 470, 470, 475, 475, 482, 482, 482, 482, 488, 488, 494, 494, 495, 495, 502, 502, 504, 504, 526, 526, 665, 665, 670, 670, 671, 671, 677, 677, 677, 677, 681, 681, 687, 687, 692, 692, 701, 701, 710, 710, 715, 715, 721, 721, 731, 731, 745, 745, 768, 768, 773, 773, 774, 774, 775, 775, 781, 781, 789, 789, 796, 796, 803, 803, 815, 815, 826, 826], "H": [90, 90, 90, 90, 90, 90, 101, 101, 101, 101, 102, 102, 147, 147, 147, 147, 147, 147, 150, 150, 155, 155, 155, 155, 155, 155, 155, 155, 155, 155, 172, 172, 172, 172, 172, 172, 173, 173, 173, 173, 177, 177, 177, 177, 177, 177, 179, 179, 179, 179, 191, 191, 193, 193, 193, 193, 193, 193, 212, 212, 212, 212, 212, 212, 223, 223, 238, 238, 246, 246, 246, 246, 246, 246, 259, 259, 259, 259, 259, 259, 265, 265, 265, 265, 267, 267, 267, 267, 267, 267, 284, 284, 284, 284, 289, 289, 289, 289, 289, 289, 295, 295, 300, 300, 300, 300, 300, 300, 301, 301, 301, 301, 301, 301, 328, 328, 328, 328, 328, 328, 337, 337, 337, 337, 339, 339, 350, 350, 350, 350, 350, 350, 359, 359, 359, 359, 359, 359, 377, 377, 377, 377, 377, 377, 386, 386, 386, 386, 388, 388, 394, 394, 394, 394, 394, 394, 412, 412, 412, 412, 412, 412, 444, 444, 444, 444, 444, 444, 465, 465, 465, 465, 465, 465, 470, 470, 470, 470, 485, 485, 485, 485, 485, 485, 496, 496, 516, 516, 516, 516, 516, 516, 662, 662, 662, 662, 679, 679, 679, 679, 679, 679, 681, 681, 681, 681, 697, 697, 697, 697, 697, 697, 710, 710, 737, 737, 737, 737, 737, 737, 773, 773, 773, 773, 773, 773, 786, 786, 786, 786, 786, 786, 797, 797, 812, 812, 812, 812, 812, 812]}, "dispersion_cm-1": {"(ζ, 0, 0)": {"ζ = 0": [0, 0, 0, 105, 105, 106, 120, 120, 120, 122, 122, 123, 139, 139, 141, 145, 145, 145, 148, 148, 149, 150, 150, 150, 151, 151, 151, 153, 153, 153, "…", 789, 789, 789, 801, 806, 812, 826, 826, 826], "ζ = 1/2*": [52, 52, 92, 103, 104, 106, 106, 106, 114, 114, 122, 125, 125, 129, 135, 135, 146, 148, 148, 149, "…", 800, 809, 812, 821, 821, 823], "ζ = 1": [90, 90, 90, 90, 90, 90, 101, 101, 101, 101, 102, 102, 147, 147, 147, 147, 147, 147, 150, 150, 155, 155, 155, 155, 155, 155, 155, 155, 155, 155, 172, 172, 172, 172, 172, 172, 173, 173, 173, 173, 177, 177, 177, 177, 177, 177, 179, 179, 179, 179, 191, 191, 193, 193, 193, 193, 193, 193, 212, 212, 212, 212, 212, 212, 223, 223, "…", 737, 737, 737, 737, 737, 737, 773, 773, 773, 773, 773, 773, 786, 786, 786, 786, 786, 786, 797, 797, 812, 812, 812, 812, 812, 812]}, "(ζ, ζ, 0)": {"ζ = 0": [0, 0, 0, 105, 105, 106, 120, 120, 120, 122, 122, 123, 139, 139, 141, 145, 145, 145, 148, 148, 149, 150, 150, 150, 151, 151, 151, 153, 153, 153, "…", 789, 789, 789, 801, 806, 812, 826, 826, 826], "ζ = 1/4*": [37, 41, 67, 99, 108, 110, 111, 114, 120, 123, 123, 125, 128, 136, 137, "…", 806, 812, 822, 826, 826], "ζ = 1/2": [70, 70, 80, 80, 111, 111, 118, 118, 123, 123, 124, 124, 126, 126, 135, 135, 142, 142, 145, 145, 146, 146, 152, 152, 152, 152, 154, 154, 162, 162, "…", 789, 789, 796, 796, 803, 803, 815, 815, 826, 826]}, "(ζ, ζ, ζ)": {"ζ = 0": [0, 0, 0, 105, 105, 106, 120, 120, 120, 122, 122, 123, 139, 139, 141, 145, 145, 145, 148, 148, 149, 150, 150, 150, 151, 151, 151, 153, 153, 153, "…", 789, 789, 789, 801, 806, 812, 826, 826, 826], "ζ = 1/2*": [89, 89, 89, 89, 96, 96, 96, 96, 135, 135, 135, 135, 138, 138, 138, 138, 144, 144, 144, 144, 148, 148, 148, 148, 156, 156, 156, 156, 158, 158, 158, 158, 169, 169, 169, 169, 171, 171, 171, 171, 172, 172, 172, 172, 175, 175, 175, 175, 179, 179, 179, 179, 181, 181, 181, 181, 205, 205, 205, 205, "…", 772, 772, 772, 772, 776, 776, 776, 776, 780, 780, 780, 780, 800, 800, 800, 800, 822, 822, 822, 822], "ζ = 1": [90, 90, 90, 90, 90, 90, 101, 101, 101, 101, 102, 102, 147, 147, 147, 147, 147, 147, 150, 150, 155, 155, 155, 155, 155, 155, 155, 155, 155, 155, 172, 172, 172, 172, 172, 172, 173, 173, 173, 173, 177, 177, 177, 177, 177, 177, 179, 179, 179, 179, 191, 191, 193, 193, 193, 193, 193, 193, 212, 212, 212, 212, 212, 212, 223, 223, "…", 737, 737, 737, 737, 737, 737, 773, 773, 773, 773, 773, 773, 786, 786, 786, 786, 786, 786, 797, 797, 812, 812, 812, 812, 812, 812]}}, "density_of_states": {"bin_width_cm-1": 50, "percent_of_modes": [0, 2, 7, 14, 7, 13, 10, 10, 6, 8, 2, 0, 0, 7, 5, 6, 2]}, "mean_frequency_cm-1": 380, "mean_frequency_by_element_cm-1": {"Ca": 215, "Sc": 297, "Ge": 299, "O": 455}, "debye_temperature_of_the_mean_frequency_K": 728, "widest_gap_cm-1": 113, "branch_groups": [{"branches": 192, "range_cm-1": [0, 547], "kinetic_energy_percent": {"O": 53, "Ca": 19, "Ge": 16, "Sc": 12}}, {"branches": 48, "range_cm-1": [660, 826], "kinetic_energy_percent": {"O": 87, "Ge": 12}}], "zero_point_energy_meV_per_atom": 70.6, "vibrational_free_energy_meV_per_atom": {"50 K": 71, "100 K": 70, "200 K": 62, "298 K": 48, "600 K": -32, "1000 K": -193}, "vibrational_entropy_J_per_K_mol_atoms": {"50 K": 0.6, "100 K": 3.4, "200 K": 10.8, "298 K": 17.5, "600 K": 32.3, "1000 K": 44.3}, "isochoric_heat_capacity_J_per_K_mol_atoms": {"50 K": 1.8, "100 K": 6.9, "200 K": 14.6, "298 K": 18.6, "600 K": 22.9, "1000 K": 24.2}, "isochoric_specific_heat_at_298_K_J_per_g_K": 0.601, "mean_on_site_force_constant_N_per_m": {"Ca": 125, "Sc": 272, "Ge": 568, "O": 234}, "rms_displacement_along_one_axis_at_298_K_Å": {"Ca": 0.079, "Sc": 0.065, "Ge": 0.061, "O": 0.077}, "rms_displacement_along_one_axis_at_0_K_Å": {"Ca": 0.047, "Sc": 0.04, "Ge": 0.034, "O": 0.055}}, "structure": {"cell": {"a": 12.511}, "sites": [["Ca", "24c", 0.125, 0, 0.25], ["Sc", "16a", 0, 0, 0], ["Ge", "24d", 0.375, 0, 0.25], ["O", "96h", 0.0349, 0.0528, 0.6552]], "relaxed_in": "r²SCAN", "starting_structure": "a measured one from the Crystallography Open Database"}, "ground_state": {"method": "r²SCAN", "program": "dft", "energy_above_hull_meV_per_atom": 0, "magnetic_order": "none"}, "notes_on_the_results": {"notes": ["The optical frequencies at Γ are without the shift of the longitudinal modes, which takes none above the highest.", "The zone's boundary is listed only where a wave doubles the cell. The softest mode there has 37% of its kinetic energy on Ge, 29% on O, 19% on Ca and 16% on Sc, and moves the atoms mostly across the wavevector."]}, "run_times": {"this_property": ["r²SCAN single point (80 atoms, 16 k-points): 49 s on 4 vCPUs (AMD EPYC).", "r²SCAN single point, 49 runs: from 33 s (80 atoms, 16 k-points) to 2.7 min (160 atoms, 8 k-points) on 16 vCPUs, summing to 57 min.", "r²SCAN DFPT permittivity and Born charges with their ground state (80 atoms, 3×3×3 k-mesh, further k-points of its own for the field's response): 68 s on 16 vCPUs (AMD EPYC).", "phonopy, phonon spectrum and thermal properties from given force constants (80 atoms): 13 s on 4 vCPUs (AMD EPYC).", "phonopy, phonon density of states from given force constants (80 atoms): 5 s on 4 vCPUs (AMD EPYC).", "phonopy, phonon dispersion from given force constants (80 atoms): 4 s on 4 vCPUs (AMD EPYC).", "Together these used 16 vCPU-hours."]}}